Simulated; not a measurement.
{"formula": "BaAg2Al5", "space_group": "Immm", "property": "Bader charges", "method": {"name": "r²SCAN, with Bader's analysis of the density", "program": "our DFT code", "known_error": "In our tests on over 100 crystals, our DFT code's and VASP's mean charges of an element differed by 0.01 e in the median, and by about 0.3 e at most, in perchlorates, where our DFT code's match a calculation with all the electrons."}, "notes": ["Sites are numbered by element in the order of the structure's list, and are given only where an element's atoms differ by 0.05 e or more.", "A Bader charge is not an oxidation state: in a salt it's usually smaller, and in an alloy it also counts how the atoms share the space.", "Our own script averages the atoms' charges, and gives any maximum of the density on a bond between two like atoms of a non-metal or metalloid to those atoms.", "Electrons between the atoms, as in an electride, count as an atom's unless the density has a maximum there."], "structure": {"cell": {"a": 4.277, "b": 7.499, "c": 10.325}, "sites": [["Ba", "2a", 0, 0, 0], ["Ag", "4j", 0.5, 0, 0.2566], ["Al", "2d", 0.5, 0, 0.5], ["Al", "8l", 0, 0.1827, 0.3566]], "relaxed_in": "r²SCAN", "starting_structure": "a calculated one from the Alexandria database"}, "values": {"mean_charges_e": {"Ba": 1.18, "Ag": -2.07, "Al": 0.59}, "charges_of_unlike_sites_e": {"Al1": 0.7, "Al2": 0.57}, "mean_basin_volumes_Å3": {"Ba": 25.9, "Ag": 29.4, "Al": 16.2}}, "ground_state": {"method": "r²SCAN", "program": "our DFT code", "energy_above_hull_meV_per_atom": 20, "magnetic_order": "none"}, "run_times": {"this_property": ["Our DFT code, r²SCAN single point with Bader charges (8 atoms, 540 k-points): 29 s on 4 vCPUs (AMD EPYC)."]}}